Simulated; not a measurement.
{"material": "P-3m1 PtSe₂(0001) on Pnma CaSc₂O₄(001)", "family": "metals on semiconductors and insulators", "design": {"substrate": "CaSc2O4", "film": "PtSe2", "fit": 1}, "method": "One abrupt interface between two stoichiometric slabs in vacuum, at 0 K, with the film strained to the substrate. Indices are on the axes of each space group's standard setting. Each crystal was relaxed beforehand in r²SCAN+rVV10 in VASP. The learned potential PET-MAD ranked its faces and endings, and with D3 chose the arrangement, and but for magnetic metals and some other magnets set the film's thinning and inner displacements and each slab's far face, which DFT holds as they are. r²SCAN+rVV10 in our DFT code (PAW, 480 eV, dipole correction) relaxed up to 6 Å on each side of the interface, and the same atoms of each slab alone, for up to three pairs of endings. The values are those of the pair with the highest work of separation less the cost of its two cuts, which is the potential's less what the bare slabs gain in DFT. Band edges are those of the unstrained bulk crystals in HSE06, plus any spin–orbit shift from r²SCAN in VASP, lined up by the atoms' potentials in each slab's middle, and followed to the interface along any field there.", "check_against_measurements": {"summary": "The barriers were compared with published measurements on 249 pairs, whatever face was measured and with a pair's two barriers related by its measured gap, and were 0.45 eV off for electrons and 0.53 for holes (root mean square), with the largest misses on wide gaps. Their differences between two substrates under one metal beat predicting none, though for electrons only narrowly without the gaps of over 5 eV, but those between two metals on one substrate didn't: they were 0.44 eV off against 0.38, though 70% of those measured at 0.2 eV or more had the right sign. The works were compared with those of 62 pairs, mostly from liquid drops on ceramics or glass and then raised by 28% (the median by which the solid metals' calculated surface energies exceed their liquids' measured surface tensions), and were 0.76 J/m² too high on average, most of all on nitrides, SiC and diamond, and their differences were worse than predicting none (1.04 against 0.54 J/m²). The dipole is unchecked. Where two metals' barriers were calculated to differ by 0.65 eV or more, the measured difference was typically a third of that, so a ranking of metals is the calculation's, and may not hold in real contacts. The 25 electron barriers that were calculated at 0.6 eV or less, with 1.5 eV or more for holes, were 0.5 eV too low on average. About a fifth of the library was added after this comparison: most of its magnets, ordered alloys and semimetals, every crystal of over 24 atoms, and those with Pr, Nd or a noble gas. Eleven electron barriers with those metals, seven of them Cr's, were then 0.77 eV off, or 0.43 without Cr on BN, which was 2.2 eV too low. Three more were stopped unfinished.", "properties": {"electron barrier": {"bar": "missed, with an error in a change of substrate of 0.63 eV, against a bar of 0.40 and 1.31 for predicting no change", "least_change_taken_as_resolved": "0.65 eV"}, "hole barrier": {"bar": "missed, with an error in a change of substrate of 0.80 eV, against a bar of 0.40 and 1.71 for predicting no change", "least_change_taken_as_resolved": "0.8 eV"}}, "failed": {"a barrier's change between two metals on one substrate": "an error of 0.44 eV, against a bar of 0.40 and 0.38 for predicting no change", "work of separation": "an error in a change of 1.04 J/m², against a bar of 0.45 and 0.54 for predicting no change"}}, "known_limit": "Against measurements of liquid metals on crystals with a gap, this method's works of separation did worse than predicting no change. They are those of ideal, clean faces, and can be many times the measured ones, above all on diamond, SiC and nitrides.", "warnings": ["Only those faces of CaSc₂O₄ that have small cells were tried, so it may have one of lower energy.", "Nothing tests how far the two crystals would react in time, or whether this interface could be grown. Other faces, endings or oxygen contents can give very different values."], "caution": "Some of these results are doubtful; see the notes after them.", "substrate": {"formula": "CaSc2O4", "space_group": "Pnma", "lattice_lengths_A": [9.422, 3.139, 11.103], "face": "(001)", "cells_in_the_ending": 1, "outer_planes_before_relaxing": "O, CaO at 0.6 Å, Sc₂ at 1.2 Å, O at 1.6 Å", "on_the_relaxed_bare_face": "each element's outermost atom lies at a depth of 0.0 Å for O, 0.8 Å for Ca and 0.9 Å for Sc", "hse06_gap_eV": 5.2, "r2scan_rvv10_gap_without_spin_orbit_coupling_eV": 3.99, "spin_orbit_coupling_included": false, "bare_ionisation_energy_eV": 6.77, "bare_electron_affinity_eV": 1.58}, "film": {"formula": "PtSe2", "space_group": "P-3m1", "lattice_lengths_A": [3.73, 3.73, 5.346], "face": "(0001)", "cells_in_the_ending": 1, "outer_planes_before_relaxing": "Se, Pt at 1.3 Å, Se at 2.6 Å", "on_the_relaxed_bare_face": "each element's outermost atom lies at a depth of 0.0 Å for Se and 1.3 Å for Pt", "note": "The lattice lengths are the unstrained crystal's, and the bare levels the strained film's.", "bare_work_function_eV": 4.94}, "fit": "5 cells of PtSe₂(0001) on 2 of CaSc₂O₄(001), with [1-100] along [010], in 59.2 Å² and 157 atoms; the film is strained by +1.0% and −2.8% in the plane and +1.6% along its normal", "values": {"electron_barrier_eV": 3.19, "hole_barrier_eV": 2.01, "work_of_separation_J_per_m2": 0.47, "shortest_distance_across_A": 2.81, "interface_dipole_eV": 0.17}, "standard_errors": {"electron_barrier_eV": 0.18, "hole_barrier_eV": 0.18, "interface_dipole_eV": 0.18}, "definitions": {"electron_barrier_eV": "The substrate's conduction edge less the Fermi level.", "hole_barrier_eV": "The Fermi level less the substrate's valence edge.", "work_of_separation_J_per_m2": "The energy to part the interface into two relaxed slabs, with the film still strained.", "shortest_distance_across_A": "The shortest distance between an atom of the substrate and one of the film.", "interface_dipole_eV": "How far joining raises the film's levels against the substrate's, from where a common vacuum level puts them.", "standard_errors": "Rough allowances for tied endings, a field in a slab, charge in r²SCAN's bands or a semimetal's gap on the k-mesh. They aren't statistical, and leave out the method's own error."}, "search": ["the learned potential PET-MAD, with D3's dispersion, relaxed 32 placings, and has a work of separation of 0.62 J/m² for this one", "CaSc₂O₄ ends, before relaxing and in one cell of its face, in O, CaO at 0.6 Å, Sc₂ at 1.2 Å, O at 1.6 Å", "PtSe₂ ends, before relaxing and in one cell of its face, in Se, Pt at 1.3 Å, Se at 2.6 Å"], "other_endings": [], "bonding": "shortest distance across 2.81 Å (Se–O, the film's atom first); contacts within 1.17 times their covalent radii and 0.7 Å of both atoms' shortest: Se–Sc 1.7 per nm² at 3.36 Å, Se–Ca 1.7 per nm² at 3.39 Å", "structure": {"cell_A": [[-6.279, 0.0, 0.0], [-3.139, -9.422, 0.0], [0.0, 0.0, 50.4]], "symbols": "O O Ca Sc Sc O O O O Sc Sc Ca O O O O Ca Sc Sc O O O O Sc Sc Ca O O O O Ca Sc Sc O O O O Sc Sc Ca O O O O Ca Sc Sc O O O O Sc Sc Ca O O O O Ca Sc Sc O O O O Sc Sc Ca O O O O Ca Sc Sc O O O O Sc Sc Ca O O O O Ca Sc Sc O O O O Sc Sc Ca O O O O Ca Sc Sc O O O O Sc Sc Ca O O Se Pt Se Se Pt Se Se Pt Se Se Pt Se Se Pt Se Se Pt Se Se Pt Se Se Pt Se Se Pt Se Se Pt Se Se Pt Se Se Pt Se Se Pt Se Se Pt Se Se Pt Se", "substrate_atoms": 112, "positions_from_the_learned_potential_A": [[-7.06, -9.2, 6.86], [-5.49, -2.66, 7.44], [-3.92, -7.11, 7.61], [-3.92, -3.79, 7.91], [-5.49, -0.6, 7.77], [-5.49, -5.37, 7.97], [-5.49, -8.08, 8.96], [-3.92, -1.08, 9.39], [-3.92, -3.96, 9.91], [-3.92, -8.67, 10.31], [-5.49, -5.38, 10.32], [-5.49, -2.23, 10.7], [-3.92, -6.61, 11.0], [-5.49, -9.18, 11.52], [-5.49, -4.51, 12.21], [-3.92, -1.96, 12.69], [-5.49, -7.01, 12.91], [-5.49, -0.67, 13.36], [-3.92, -3.96, 13.42], [-3.92, -8.67, 13.76], [-3.92, -5.88, 14.35], [-5.49, -3.54, 14.87], [-5.49, -0.75, 15.45], [-5.49, -5.46, 15.8], [-3.92, -8.75, 15.85], [-3.92, -2.41, 16.31], [-5.49, -7.46, 16.52], [-3.92, -4.91, 17.01], [-3.92, -0.2, 17.76], [-5.49, -2.75, 18.24], [-3.92, -7.12, 18.46], [-3.92, -4.04, 18.91], [-5.49, -0.75, 18.97], [-5.49, -5.47, 19.31], [-5.49, -8.25, 19.9], [-3.92, -1.17, 20.42], [-3.92, -3.96, 21.0], [-3.92, -8.67, 21.35], [-5.49, -5.38, 21.4], [-5.49, -2.3, 21.86], [-3.92, -6.67, 22.07], [-5.49, -9.23, 22.56], [-5.5, -4.45, 23.24], [-3.92, -1.91, 23.75], [-5.5, -6.98, 24.05], [-5.49, -0.7, 24.47], [-3.92, -3.95, 24.45], [-3.92, -8.7, 24.85], [-3.93, -5.8, 25.32], [-5.48, -3.4, 25.83], [-5.49, -0.72, 26.74], [-5.49, -5.37, 26.9], [-3.92, -8.58, 26.84], [-3.92, -2.47, 27.28], [-5.5, -7.42, 27.19], [-3.93, -4.64, 27.89], [-3.92, -9.2, 6.86], [-2.35, -2.66, 7.44], [-7.06, -7.11, 7.61], [-7.06, -3.79, 7.91], [-2.35, -0.6, 7.77], [-2.35, -5.37, 7.97], [-8.63, -8.08, 8.96], [-0.78, -1.08, 9.39], [-7.06, -3.96, 9.91], [-7.06, -8.67, 10.31], [-2.35, -5.38, 10.32], [-2.35, -2.23, 10.7], [-7.06, -6.61, 11.0], [-8.63, -9.18, 11.52], [-2.35, -4.51, 12.21], [-0.78, -1.96, 12.69], [-2.35, -7.01, 12.91], [-2.35, -0.67, 13.36], [-7.06, -3.96, 13.42], [-7.06, -8.67, 13.76], [-7.06, -5.88, 14.35], [-2.35, -3.54, 14.87], [-2.35, -0.75, 15.45], [-2.35, -5.46, 15.8], [-7.06, -8.75, 15.85], [-7.06, -2.41, 16.31], [-8.63, -7.46, 16.52], [-7.06, -4.91, 17.01], [-0.78, -0.2, 17.76], [-2.35, -2.75, 18.24], [-7.06, -7.12, 18.46], [-7.06, -4.04, 18.91], [-2.35, -0.75, 18.97], [-2.35, -5.47, 19.31], [-8.63, -8.25, 19.9], [-0.78, -1.17, 20.42], [-7.06, -3.96, 21.0], [-7.06, -8.67, 21.35], [-2.35, -5.38, 21.4], [-2.35, -2.3, 21.86], [-7.06, -6.67, 22.07], [-8.63, -9.23, 22.56], [-2.35, -4.45, 23.24], [-0.79, -1.91, 23.76], [-2.35, -6.98, 24.04], [-2.36, -0.69, 24.47], [-7.06, -3.95, 24.45], [-7.07, -8.7, 24.86], [-7.07, -5.8, 25.32], [-2.36, -3.41, 25.84], [-2.35, -0.71, 26.7], [-2.35, -5.36, 26.9], [-7.07, -8.59, 26.86], [-7.05, -2.44, 27.27], [-8.64, -7.4, 27.23], [-7.05, -4.6, 27.87], [-4.05, -1.28, 43.54], [-6.16, -8.82, 42.21], [-8.28, -8.82, 40.9], [-4.19, -1.28, 38.17], [-6.3, -8.81, 36.85], [-8.42, -8.81, 35.52], [-4.35, -1.27, 32.76], [-6.46, -8.81, 31.42], [-8.61, -8.82, 30.13], [-7.18, -3.17, 43.54], [-6.16, -1.28, 42.21], [-2.0, -1.28, 40.9], [-7.33, -3.16, 38.17], [-6.3, -1.28, 36.85], [-2.14, -1.28, 35.52], [-1.2, -3.16, 32.79], [-6.46, -1.29, 31.46], [-2.3, -1.31, 30.09], [-7.18, -6.93, 43.54], [-6.16, -5.05, 42.21], [-2.0, -5.05, 40.9], [-7.33, -6.93, 38.17], [-6.3, -5.04, 36.85], [-2.14, -5.05, 35.52], [-7.43, -6.96, 32.78], [-6.44, -5.06, 31.51], [-2.26, -5.08, 30.21], [-4.05, -5.05, 43.54], [-3.02, -3.17, 42.21], [-5.14, -3.17, 40.9], [-4.19, -5.04, 38.17], [-3.16, -3.16, 36.85], [-5.28, -3.16, 35.52], [-4.28, -5.04, 32.81], [-3.31, -3.17, 31.47], [-5.43, -3.15, 30.15], [-4.05, -8.82, 43.54], [-3.02, -6.93, 42.21], [-5.14, -6.93, 40.9], [-4.19, -8.81, 38.17], [-3.16, -6.93, 36.85], [-5.28, -6.93, 35.52], [-4.37, -8.84, 32.79], [-3.31, -6.93, 31.51], [-5.41, -6.89, 30.18]], "relaxed_positions_A": [[-7.06, -9.2, 6.86], [-5.49, -2.66, 7.44], [-3.92, -7.11, 7.61], [-3.92, -3.79, 7.91], [-5.49, -0.6, 7.77], [-5.49, -5.37, 7.97], [-5.49, -8.08, 8.96], [-3.92, -1.08, 9.39], [-3.92, -3.96, 9.91], [-3.92, -8.67, 10.31], [-5.49, -5.38, 10.32], [-5.49, -2.23, 10.7], [-3.92, -6.61, 11.0], [-5.49, -9.18, 11.52], [-5.49, -4.51, 12.21], [-3.92, -1.96, 12.69], [-5.49, -7.01, 12.91], [-5.49, -0.67, 13.36], [-3.92, -3.96, 13.42], [-3.92, -8.67, 13.76], [-3.92, -5.88, 14.35], [-5.49, -3.54, 14.87], [-5.49, -0.75, 15.45], [-5.49, -5.46, 15.8], [-3.92, -8.75, 15.85], [-3.92, -2.41, 16.31], [-5.49, -7.46, 16.52], [-3.92, -4.91, 17.01], [-3.92, -0.2, 17.76], [-5.49, -2.75, 18.24], [-3.92, -7.12, 18.46], [-3.92, -4.04, 18.91], [-5.49, -0.75, 18.97], [-5.49, -5.47, 19.31], [-5.49, -8.25, 19.9], [-3.92, -1.17, 20.42], [-3.92, -3.96, 21.0], [-3.92, -8.67, 21.35], [-5.49, -5.38, 21.4], [-5.49, -2.3, 21.86], [-3.92, -6.67, 22.07], [-5.49, -9.23, 22.56], [-5.5, -4.46, 23.25], [-3.93, -1.91, 23.78], [-5.5, -6.97, 24.05], [-5.5, -0.67, 24.45], [-3.93, -3.95, 24.46], [-3.92, -8.67, 24.85], [-3.93, -5.8, 25.37], [-5.49, -3.42, 25.85], [-5.5, -0.7, 26.73], [-5.5, -5.37, 26.93], [-3.93, -8.57, 26.85], [-3.93, -2.46, 27.25], [-5.51, -7.42, 27.24], [-3.93, -4.61, 27.94], [-3.92, -9.2, 6.86], [-2.35, -2.66, 7.44], [-7.06, -7.11, 7.61], [-7.06, -3.79, 7.91], [-2.35, -0.6, 7.77], [-2.35, -5.37, 7.97], [-8.63, -8.08, 8.96], [-0.78, -1.08, 9.39], [-7.06, -3.96, 9.91], [-7.06, -8.67, 10.31], [-2.35, -5.38, 10.32], [-2.35, -2.23, 10.7], [-7.06, -6.61, 11.0], [-8.63, -9.18, 11.52], [-2.35, -4.51, 12.21], [-0.78, -1.96, 12.69], [-2.35, -7.01, 12.91], [-2.35, -0.67, 13.36], [-7.06, -3.96, 13.42], [-7.06, -8.67, 13.76], [-7.06, -5.88, 14.35], [-2.35, -3.54, 14.87], [-2.35, -0.75, 15.45], [-2.35, -5.46, 15.8], [-7.06, -8.75, 15.85], [-7.06, -2.41, 16.31], [-8.63, -7.46, 16.52], [-7.06, -4.91, 17.01], [-0.78, -0.2, 17.76], [-2.35, -2.75, 18.24], [-7.06, -7.12, 18.46], [-7.06, -4.04, 18.91], [-2.35, -0.75, 18.97], [-2.35, -5.47, 19.31], [-8.63, -8.25, 19.9], [-0.78, -1.17, 20.42], [-7.06, -3.96, 21.0], [-7.06, -8.67, 21.35], [-2.35, -5.38, 21.4], [-2.35, -2.3, 21.86], [-7.06, -6.67, 22.07], [-8.63, -9.23, 22.56], [-2.36, -4.46, 23.25], [-0.79, -1.91, 23.78], [-2.36, -6.97, 24.04], [-2.36, -0.67, 24.46], [-7.07, -3.95, 24.46], [-7.07, -8.67, 24.85], [-7.07, -5.8, 25.36], [-2.36, -3.42, 25.85], [-2.36, -0.7, 26.7], [-2.36, -5.37, 26.92], [-7.08, -8.58, 26.85], [-7.07, -2.44, 27.23], [-8.64, -7.4, 27.27], [-7.07, -4.58, 27.91], [-4.0, -1.31, 43.66], [-6.12, -8.85, 42.33], [-8.24, -8.85, 41.02], [-4.15, -1.3, 38.29], [-6.26, -8.84, 36.97], [-8.38, -8.84, 35.64], [-4.3, -1.3, 32.87], [-6.4, -8.83, 31.55], [-8.55, -8.85, 30.23], [-7.14, -3.19, 43.66], [-6.12, -1.31, 42.33], [-1.96, -1.31, 41.02], [-7.28, -3.19, 38.29], [-6.26, -1.3, 36.97], [-2.1, -1.3, 35.64], [-1.15, -3.19, 32.88], [-6.4, -1.3, 31.57], [-2.24, -1.31, 30.2], [-7.14, -6.96, 43.66], [-6.12, -5.08, 42.33], [-1.96, -5.08, 41.02], [-7.28, -6.96, 38.29], [-6.26, -5.07, 36.97], [-2.1, -5.07, 35.64], [-7.4, -6.96, 32.86], [-6.4, -5.07, 31.57], [-2.23, -5.1, 30.26], [-4.0, -5.08, 43.66], [-2.98, -3.19, 42.33], [-5.1, -3.19, 41.02], [-4.15, -5.07, 38.29], [-3.12, -3.19, 36.97], [-5.24, -3.19, 35.64], [-4.25, -5.05, 32.88], [-3.26, -3.19, 31.55], [-5.39, -3.15, 30.23], [-4.0, -8.85, 43.66], [-2.98, -6.96, 42.33], [-5.1, -6.96, 41.02], [-4.15, -8.84, 38.29], [-3.12, -6.96, 36.97], [-5.24, -6.96, 35.64], [-4.31, -8.85, 32.9], [-3.26, -6.95, 31.59], [-5.37, -6.93, 30.26]], "largest_force_eV_per_A": 0.063}, "notes_on_the_results": {"warnings": ["PtSe₂ has few states at its Fermi level, which its faces, strain or doping can therefore move, and it's calculated without spin–orbit coupling. On this k-mesh its slab shows a gap of 0.36 eV, within which that level is unsure, and the standard errors allow half of it.", "The calculated cell of PtSe₂ differs in shape from its measured one by over 5%, so the fit and the strains may not be the real crystal's."]}, "run_times": ["structure search with the learned potential PET-MAD and D3 (157 atoms): 224 s on 16 vCPUs (AMD EPYC).", "r²SCAN+rVV10 potentials and edges of a bulk crystal in our DFT code (28 atoms): 17 s on 16 vCPUs (Intel Xeon).", "HSE06 band edges of a bulk crystal in our DFT code (28 atoms): 17 s on 60 vCPUs (AMD EPYC).", "r²SCAN+rVV10 relaxation of a slab in our DFT code, 3 runs (45 to 157 atoms): 24 to 3,299 s each on 16 vCPUs (AMD EPYC, Intel Xeon).", "r²SCAN+rVV10 single point of a slab in our DFT code, 2 runs (112 to 157 atoms): 236 to 692 s each on 60 vCPUs (Intel Xeon).", "r²SCAN+rVV10 single point of a slab in our DFT code (45 atoms): 127 s on 16 vCPUs (AMD EPYC)."]}